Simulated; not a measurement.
{"formula": "RbBaCrCl6", "space_group": "P-31c", "property": "Bader charges", "method": {"name": "r²SCAN+U+rVV10 (U = 1 eV on Cr), with Bader's analysis of the density", "program": "our DFT code", "known_error": "In our tests on over 100 crystals, our DFT code's and VASP's mean charges of an element differed by 0.01 e in the median, and by about 0.3 e at most, in perchlorates, where our DFT code's match a calculation with all the electrons."}, "notes": ["A Bader charge is not an oxidation state: in a salt it's usually smaller, and in an alloy it also counts how the atoms share the space.", "Our own script averages the atoms' charges, and gives any maximum of the density on a bond between two like atoms of a non-metal or metalloid to those atoms.", "The remaining notes are on the crystal's structure and ground state.", "In our tests on five chlorides and bromides, the gap in r²SCAN with a U was up to 1.5 eV too narrow.", "r²SCAN+U+rVV10 can choose the wrong magnetic order, or give one to a crystal that really has none."], "caution": "The crystal's structure or ground state is in some doubt; see the notes after the results.", "structure": {"cell": {"a": 7.388, "c": 11.76}, "sites": [["Rb", "2b", 0, 0, 0], ["Ba", "2c", "1/3", "2/3", 0.25], ["Cr", "2d", "2/3", "1/3", 0.25], ["Cl", "12i", 0.0705, 0.4083, 0.633]], "relaxed_in": "r²SCAN+U+rVV10 (U = 1 eV on Cr)", "starting_structure": "a calculated one from the Alexandria database"}, "values": {"mean_charges_e": {"Rb": 0.87, "Ba": 1.64, "Cr": 1.68, "Cl": -0.7}, "mean_basin_volumes_Å3": {"Rb": 28.3, "Ba": 29.0, "Cr": 9.2, "Cl": 33.9}}, "ground_state": {"method": "r²SCAN+U+rVV10", "program": "our DFT code", "energy_above_hull_meV_per_atom": 99, "magnetic_order": "ferromagnetic", "kind_of_order_is_decided_in_this_method": false}, "notes_on_the_results": {"notes": ["The basins leave out 3% of the cell, where the density is under 0.001 electrons per bohr³.", "The remaining notes are on the crystal's structure and ground state.", "The magnetic order is undecided, since the lowest states are too close to rank with confidence. The spins lie 7.3 Å or more apart and hardly couple, so they would be paramagnetic at all but the lowest temperatures.", "The gap depends on the order: in r²SCAN+U+rVV10 and on the same k-points, another state, with opposed spins and no net moment, has a gap that is 0.05 eV wider."]}, "run_times": {"this_property": ["Our DFT code, r²SCAN+U+rVV10 single point with Bader charges (18 atoms, 96 k-points, spin-polarised): 50 s on 16 vCPUs (Intel Xeon)."]}}